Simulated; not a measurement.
{"formula": "BaRh2Sn2", "space_group": "P4/nmm", "property": "plasma frequency and Fermi velocity", "method": {"name": "r²SCAN", "program": "The DFT code and BoltzTraP2 26.3.1", "known_error": "In our tests on 28 metals, its plasma frequencies missed the measured ones by 13% in the median and were mostly too high, most of all in the magnets Fe and FeSn, at 1.7 and 2.6 times the measured."}, "notes": ["BoltzTraP2 interpolated the bands from 594 irreducible k-points. The sums over the Fermi surface are at 300 K, without spin–orbit coupling. The plasma frequency is Drude's, unscreened. All electrons are taken to have one mean free path λ, which isn't calculated. Correlations that make electrons heavier are left out."], "values": {"plasma_frequency_eV": 3.37, "rms_fermi_velocity_1e5_m_per_s": 3.96, "resistivity_times_mean_free_path_1e-16_ohm_m2": 18.7, "lowest_plasma_frequency_eV": 1.75, "highest_plasma_frequency_eV": 3.94, "resistivity_times_mean_free_path_along_best_axis_1e-16_ohm_m2": 13.5, "resistivity_times_mean_free_path_along_worst_axis_1e-16_ohm_m2": 77.6}, "structure": {"origin_choice": 2, "cell": {"a": 4.625, "c": 10.904}, "sites": [["Ba", "2c", 0.25, 0.25, 0.2459], ["Rh", "2a", 0.75, 0.25, 0], ["Rh", "2c", 0.25, 0.25, 0.6271], ["Sn", "2b", 0.75, 0.25, 0.5], ["Sn", "2c", 0.25, 0.25, 0.8789]], "relaxed_in": "r²SCAN", "starting_structure": "a calculated one from the Open Quantum Materials Database"}, "ground_state": {"method": "r²SCAN", "program": "dft", "energy_above_hull_meV_per_atom": 22, "magnetic_order": "none"}, "notes_on_the_results": {"notes": ["The plasma frequency is 3.94 eV in the ab plane and 1.75 along c, with a root mean square of 3.37. On their own k-mesh, these sums have 0.65 states per eV and atom at the Fermi level.", "The resistivity times λ is 13.5 × 10⁻¹⁶ Ω m² in the ab plane and 77.6 along c, with a harmonic mean of 18.7.", "The remaining notes are on the crystal's structure and ground state.", "The crystal lies 22 meV per atom above another structure of this formula, one built by analogy with a form of BaRh₂Ge₂, in space group I4/mmm."]}, "run_times": {"this_property": ["r²SCAN single point with band energies (10 atoms, 196 k-points, bands at 40 k-points): 28 s on 4 vCPUs (Intel Xeon).", "r²SCAN single point with band energies, 6 runs (10 atoms, 196 k-points): from 10 s (bands at 98 k-points) to 31 s (bands at 320 k-points) on 16 vCPUs, summing to 2.0 min.", "BoltzTraP2, band interpolation and Boltzmann transport, 4 runs (10 atoms, 10 bands): from 4 s (40 irreducible k-points) to 8 s (594 irreducible k-points) on 4 vCPUs (AMD EPYC), summing to 21 s.", "Together these used 36 vCPU-minutes."]}}